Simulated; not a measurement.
{"film": "MoSi2", "face": "tetragonal MoSi₂(112)", "precursor": "MoO2Cl2", "co_reactants": ["SiHCl3", "H2"], "about": "A calculated cycle of thermal atomic layer deposition (ALD), in growth on one face of the film itself, so it says nothing of nucleation on another material. Its values are calculated, and use a measurement only where they say so. The precursor and the process may never have been tried, and volatility wasn't calculated. * marks an adsorbed species, (g) a gas and (s) a solid. Formulas show which atoms are joined, and no multiple bonds.", "caveat": "In rev-vdW-DF2's tests of this slab with Cl, CO and an adatom, a finer k-mesh than the energies' moved an energy of adsorption by up to 0.02 eV (1.8%), a wider cell (where the site was the same) by 0.03 eV (2.3%), and more held layers by 0.09 eV (7.4%), where the percentages are of those energies' mean size. Its outer atoms shift off their symmetric places, in patterns that lie within 0.02 eV a cell of one another. The film is taken to be this form of the crystal, though it may grow in another, or be amorphous.", "series": ["Thermal ALD on tetragonal MoSi₂(112) with SiHCl3 and then H2, in which the metal's precursor changes", "Thermal ALD on tetragonal MoSi₂(112) from MoO2Cl2, in which the co-reactant changes", "Thermal ALD from MoO2Cl2 and SiHCl3 and then H2, in which the film or its face changes"], "conditions": "MoO2Cl2 at 10 Pa for 2 s, then SiHCl3 at 100 Pa for 10 s, then H2 at 100 Pa for 10 s, each followed by 5 s in vacuum.", "method": {"slab": "The slab was cut from the crystal at rev-vdW-DF2's lattice (a = 3.215, c = 7.867 Å), and is 8.3 Å thick, with its lowest 57% of atoms held and Si outermost. In rev-vdW-DF2 it had the lowest surface energy of 19 endings of 9 low-index faces that aren't polar, each in its smallest cell, at chemical potentials midway between those of the film's equilibria with its two neighbouring solids.", "dft": "Plane-wave PAW DFT in our DFT code. Each adsorbed fragment and each step was calculated alone on a slab about 11 to 14 Å wide. Learned potentials proposed poses and paths, and rev-vdW-DF2 gave the structures and the adsorbates' harmonic vibrations. r²SCAN+rVV10, optB88-vdW and RPBE are single points on those. optB88-vdW is close kin to rev-vdW-DF2, so their agreement shows little. RPBE has no dispersion, and can leave a molecule unbound on those structures, which acts as a false barrier to its landing, so its kinetics means little for bulky precursors.", "network": "The steps were listed by rule: the loss of each ligand, the scissions of small fragments, chosen transfers of H and of ligands, and the ways to volatile products. A step outside that list may be faster. A metal complex or silane that any of our cycles doses is taken only in the pose in which it lands, even where a step makes it on the face. Some have a form that is lower by 0.2 to about 2 eV, so such a step can be far too slow.", "rates": "Harmonic transition-state theory, on the adsorbates' own modes less a saddle's lowest, with those under 50 cm⁻¹ raised to that, and ideal gases with their full entropy. There's no tunnelling, and equivalent paths count once. Diffusion and a molecule's landing in its adsorbed state are assumed to have no barrier. An atom joins or leaves a solid, with no barrier, as a bare adatom. On a flat face a lone one usually lies well above the solid, so the last ligand may leave more easily at a real step or island. A metal atom can also do so with one of the face's O, as at a kink, and in a further run with one halogen. Either can give etching, which may or may not be real. Where DFT's layers of a compound film's own elements, or of Al or Zn, gather into islands, atoms also pass straight between those and the solids, which can speed etching as well as growth, though a step's values are a lone adatom's. Other atoms first have to leave theirs.", "simulation": "Our own mean-field rate equations, with 15 sites a nm² and nothing fitted to measurements, ran from the clean face for up to 100 cycles. Residues can go on building up for thousands, so even a growth that isn't marked as still changing may later fall, or stop. By-products never return, one with a metal, Si or B but no C or H leaves no faster than its vapour pressure in that functional allows (where it isn't also a reactant, and the calculated solids and 100 Pa of O2 can make it up; RPBE's is often many powers of ten above the others', and can give false etching), and the face keeps its structure. In a cycle, residues stay on top and block the face, and a solid that their chemical potentials favour is only noted. The precursor was also run by itself, on the steps that all its cycles on this face share, and once more with its metal's carbides, nitrides, oxides and phosphides free to grow and one atomic layer of the film within reach. Any carbon of its own can also become graphite, with no barrier, in a third such run, and in no other. In those three its own O, and its N except on a nitride, are crowded as its other fragments are. No other solid has a surface of its own, so the model can miss the growth of an oxide that ends a real window. The cycles ended sooner only where they repeated exactly, or were very slow to integrate. Any others are marked as still changing if their deposit varied by over 5% plus 0.005 atoms a nm² in the last 30, unless they swing. A swing's mean can depend on the time steps. The metal and each calculated compound of the film's two elements can grow, with no barrier to nucleation or to mixing, though a bare metal atom reaches a compound only through its pure solid, and one atomic layer of the earlier film can react in each cycle, or in the whole of a reactant's run by itself. Many windows rest on that depth. Si or B that nothing takes up stays adsorbed, so its dose limits itself by assumption. Bare foreign adatoms that are under 1e-20 a site name no solid, unless the face also holds islands of them, or bare carbon chains.", "crowding": "A fragment's binding weakens as in DFT's layers of it, or of one with the same two or more atoms other than H, and steeply beyond the densest, which a small cell can make too sharp for a large ligand. Any other, and NH3, is raised by the layer's spreading pressure times its van der Waals footprint, and if it's volatile by at most its binding. Any attraction in DFT's layers is left out, unless single atoms gather into islands. A gas with a calculated vapour pressure counts as volatile above 1e-4 Pa, a sharp switch that can itself start or stop the growth. Only this cycle's own layers lend their curves, so another cycle on this face may crowd the same fragment differently. A molecule that may lie on top of the layer takes almost no room, so one that evaporates slowly can pile up past a layer. A metal complex's saddle is raised as its reactants are, and any other by the mean of its two sides. There are no hydrogen bonds between unlike species, so NH3 and H2O are hindered too much. In 5678 of our rev-vdW-DF2 calculations of a fragment or a saddle in a layer of another, made after this rule was chosen, the mean rise was 0.52 eV, and 0.80 eV by this rule, whose mean error was 0.50 eV (77% of the rises' mean size). 40% of those layers were of O, CO, Cl or F, and 75% on pure metals. A full layer can jam, since a step's products need their whole size in it, which can give a false lack of growth. Growth can be very sensitive to those sizes: making one residue 7% smaller cut one cycle's a hundredfold, and giving fragments that differ only in H their own sizes, in place of one, moved some onsets by over 200 K, in several functionals alike. The model also assumes that H crowds only H, that bare metal atoms crowd only each other, that a co-reactant's own O, N, halogen, Si, B, Al or Zn species crowd only each other (but for O beside a halide or oxide precursor), and that all the rest crowd each other. In DFT's layers those groups do crowd each other. The assumption stands in for a real layer's defects and for reactions on top of it, so the groups' amounts can add up to more than a real face holds. One further run has a single group."}, "checks_against_measurements": ["This model missed our pass mark against published processes (70% of each outcome right, and temperatures within 50 K, better than guessing their median and 75% in order). So did an earlier version, whose cases guided its changes. It ran at its own doses, on flat faces, and is fitted to no case, but wasn't built blind to any. Growth counted, self-limited or not, at any temperature that the paper tried, unless one foreign solid stayed favoured. The figures are rev-vdW-DF2's. Its new cases are too few for a pass. Of 6 processes that grew the metal, it grew it in 3, but all of those are just old cases with one more dose. In 6 that grew an oxide or a nitride, it grew no metal, but nothing else either. For 7 precursors, its temperatures of decomposition were a mean 219 K from the published ones (42% of the absolute temperature; +162 K with its sign), or 120 K (23%; +40 K) if their carbon can become graphite, against 85 K for guessing their median. Many of the published ones are only upper bounds, and one is disputed. On the old cases, which are no test of the changes, it grew the metal in 19 of the 24 that did (RPBE in 4, and rev-vdW-DF2 in 2 if every adsorbate crowds every other), and wrongly in 3 of the 11 that didn't. It was off by 78 K (16%; +58 K) in 18 lowest reported temperatures of growth, against 47 K for guessing, and by 267 K (50%; +255 K) in 8 of decomposition, or 126 K (24%; +37 K) with graphite, against 86 K. Temperatures outside 50 to 650 °C count as those ends, and without graphite 9 of the 15 precursors didn't decompose below 650 °C. Most of the processes that grew the metal burn the ligands of Ru, Rh or Ir, and none confirms the model's growth from a chloride, or of a silicide or an aluminide.", "Against the tabulated enthalpies of 26 whole reactions of 12 precursors (halides, carbonyls and RuO₄), for each molecule of precursor, the mean absolute error was 1.57 eV (47% of the mean size) in rev-vdW-DF2, 1.59 (47%) in r²SCAN+rVV10, 1.94 (57%) in optB88-vdW and 1.76 (52%) in RPBE. Every one was too far uphill in every method, so the methods' spread doesn't show this error. VASP repeated three of them in all but RPBE, and was a further 0.05 to 0.36 eV uphill (2% to 13% of the error). In rev-vdW-DF2, 93 differences between them of over 0.3 eV (5.1 on average) were 15% off, and 95% had the right sign. So rev-vdW-DF2 missed our pass mark (0.5 eV and 15%). For 3 that burn two precursors' ligands, the mean absolute error was 5.53 eV (8.9% of the mean size) in rev-vdW-DF2, 4.46 (7.1%) in r²SCAN+rVV10, 5.67 (9.1%) in optB88-vdW and 4.88 (7.8%) in RPBE. So rev-vdW-DF2 missed our pass mark (the same).", "Against 15 barriers of small molecules on Ru, Rh, Ir and NiAl, derived from measurements (three are those of functionals that match molecular beams, one of them RPBE), the mean absolute error was 0.41 eV (46% of the mean size) in rev-vdW-DF2, 0.50 (55%) in r²SCAN+rVV10, 0.35 (39%) in optB88-vdW and 0.16 (18%) in RPBE. On average rev-vdW-DF2 put the 7 from the gas 0.56 eV (77%) too low, the 5 splittings on the surface 0.29 eV (31%) too low and the 3 recombinations 0.28 eV (22%) too high. In rev-vdW-DF2, 29 differences between them of over 0.2 eV (0.87 on average) were 58% off, and 86% had the right sign. So rev-vdW-DF2 missed our pass mark (0.2 eV and 25%, with differences under 50% off and 85% right in sign). RPBE met it. Trends between faces are barely tested. No measured case had a halogen, a precursor or a large ligand, or was on Mo or a silicide.", "Against 9 binding energies of H, O and small molecules on Ru, Rh and Ir, derived from measurements, the mean absolute error was 0.33 eV (29% of the mean size) in rev-vdW-DF2, 0.49 (43%) in r²SCAN+rVV10, 0.33 (29%) in optB88-vdW and 0.29 (25%) in RPBE. In rev-vdW-DF2, all of them were too strong. RPBE's error is mostly that of NH₃ and two alkanes, which it binds too weakly or not at all. In rev-vdW-DF2, 7 differences between them of over 0.2 eV (0.61 on average) were 25% off, and 100% had the right sign. So rev-vdW-DF2 missed our pass mark (0.2 eV and 25%, with differences under 50% off and 85% right in sign). Trends between faces are barely tested. No measured case had a halogen, a precursor or a large ligand, or was on Mo or a compound."], "this_network": {"fragments": 48, "steps": {"with a saddle": 70, "with no saddle on their lowest proposed path": 4, "with an estimated top": 2, "dropped, since a fragment of theirs falls apart by itself": 1, "left out for want of a value": 1}, "layers": 9, "left_out": ["MoO(OH)Cl2* + H* → MoOCl2* + H2O*"]}, "how_steps_are_given": "Each functional's list is the reaction energy and the barrier (electronic, in eV), and log10 of the rate constant per second at 200, 300 and 400 °C. All are for the bare face, and count from reactants that lie apart, so crowding changes them. A rate is the constant times each reactant's coverage, and a landing's is for one site at its dose's pressure. The bonds and the prefactor are rev-vdW-DF2's, and the prefactor goes with the electronic barrier at 300 °C. The lists of fastest steps rank only scissions, chosen transfers and desorption, and not additions or most other reverse steps, which may be faster.", "cycle": {"simulation": "rev-vdW-DF2's at 400 °C", "outcome": "etching, with solid SiO2 favoured", "route": "A closed route for one unit of film, which doesn't run at any useful rate. It's pieced together from the commonest steps in any of that simulation's cycles, with a preference for taking up a co-reactant and for ordinary by-products.", "net": {"reaction": "MoO2Cl2(g) + 4 SiHCl3(g) + 3 H2(g) → MoSi2(s) + 2 SiCl3OH(g) + 8 HCl(g)", "electronic energy, and free energy at 200, 300 and 400 °C with each gas at 1 bar, in eV": {"rev-vdW-DF2": [1.81, 0.68, 0.41, 0.14], "r²SCAN+rVV10": [1.65, 0.53, 0.26, -0.01], "optB88-vdW": [2.65, 1.53, 1.26, 0.99], "RPBE": [2.25, 1.13, 0.86, 0.59]}, "agreement": "The functionals agree on the sign at 300 °C, where they differ by up to 1.00 eV, or 143% of its mean size.", "by_other_methods": {"about": "Enthalpy at 298 K, partly from measurement. The gases and the solid's free atoms are in each method, in Gaussians, with rev-vdW-DF2's vibrations. The atoms condense by their elements' measured enthalpies of sublimation (CRC Handbook, 2000), and a compound forms from its elements in rev-vdW-DF2. It has no spin–orbit coupling, whose lowering of a heavy atom would put deposition further downhill. No rate or simulation uses it. Against the tabulated enthalpies of 12 reductions of gaseous halides and oxides by H₂, the mean absolute error was 0.46 eV (20% of the mean size) in ωB97M-V, 0.55 (23%) in ωB97M(2) and 0.35 (15%) in CCSD(T). So ωB97M-V missed our pass mark (0.5 eV and 15%). On the 26 reactions by which the slabs' methods were checked, the mean absolute error was 0.72 eV (21% of the mean size) in ωB97M-V, 0.85 (25%) in ωB97M(2) and 0.32 (9.4%) in CCSD(T). On the 3 that burn ligands, the mean absolute error was 1.68 eV (2.7% of the mean size) in ωB97M-V, 1.68 (2.7%) in ωB97M(2) and 0.32 (2.1%) in CCSD(T) (on the 1 that gave a value). No scored case had Rh or Ir.", "enthalpy_at_25_°C_eV": {"CCSD(T)": 0.15, "ωB97M-V": 0.01, "ωB97M(2)": 0.85}}}, "doses": [{"dose": "MoO2Cl2", "sum": "3/5 MoSi2(s) + MoO2Cl2(g) → 8/15 Mo3Si(s) + 2/3 SiCl3* + 2 O*", "steps": [{"step": "MoO2Cl2(g) → MoO2Cl2*", "rev-vdW-DF2": [-2.96, 0.0, 3.8, 3.7, 3.7], "r²SCAN+rVV10": [-3.25, 0.0, 3.8, 3.7, 3.7], "optB88-vdW": [-3.02, 0.0, 3.8, 3.7, 3.7], "RPBE": [-1.4, 0.0, 3.8, 3.7, 3.7]}, {"step": "MoO2Cl2* → MoO2Cl* + Cl*", "rev-vdW-DF2": [-1.05, 0.19, 10.9, 11.2, 11.4], "r²SCAN+rVV10": [-1.29, 0.0, 13.0, 13.0, 13.0], "optB88-vdW": [-0.99, 0.22, 10.5, 10.9, 11.2], "RPBE": [-1.35, 0.19, 10.8, 11.1, 11.4], "bonds_at_the_saddle": "Mo–Cl 3.00 Å", "log10_prefactor": 12.8}, {"step": "MoO2Cl* → MoOCl* + O*", "rev-vdW-DF2": [-0.12, 0.87, 3.4, 5.0, 6.1], "r²SCAN+rVV10": [-0.14, 1.06, 1.4, 3.4, 4.7], "optB88-vdW": [-0.15, 0.85, 3.6, 5.2, 6.3], "RPBE": [-0.04, 0.99, 2.1, 4.0, 5.2], "bonds_at_the_saddle": "Mo–O 2.22 Å", "log10_prefactor": 12.7}, {"step": "MoOCl* + Cl* → MoOCl2*", "rev-vdW-DF2": [0.75, 0.89, 2.9, 4.5, 5.7], "r²SCAN+rVV10": [0.74, 0.88, 3.0, 4.6, 5.8], "optB88-vdW": [0.78, 0.88, 3.0, 4.6, 5.8], "RPBE": [1.07, 1.1, 0.6, 2.7, 4.1], "bonds_at_the_saddle": "Mo–Cl 3.20 Å", "log10_prefactor": 12.4}, {"step": "MoOCl2* → MoCl2* + O*", "rev-vdW-DF2": [-0.62, 0.26, 9.9, 10.4, 10.7], "r²SCAN+rVV10": [-0.61, 0.33, 9.1, 9.7, 10.1], "optB88-vdW": [-0.62, 0.28, 9.7, 10.2, 10.6], "RPBE": [-0.72, 0.26, 9.9, 10.3, 10.7], "bonds_at_the_saddle": "Mo–O 2.26 Å", "log10_prefactor": 12.7}, {"step": "MoCl2* → MoCl* + Cl*", "rev-vdW-DF2": [-0.19, 0.7, 5.4, 6.7, 7.7], "r²SCAN+rVV10": [-0.13, 0.85, 3.9, 5.4, 6.5], "optB88-vdW": [-0.24, 0.68, 5.7, 6.9, 7.8], "RPBE": [-0.37, 0.71, 5.4, 6.7, 7.6], "bonds_at_the_saddle": "Mo–Cl 2.90 Å", "log10_prefactor": 12.9}, {"step": "MoCl* → Mo* + Cl*", "rev-vdW-DF2": [0.62, 1.07, 1.0, 2.9, 4.3], "r²SCAN+rVV10": [0.63, 1.17, -0.2, 2.0, 3.5], "optB88-vdW": [0.62, 1.07, 1.0, 2.9, 4.3], "RPBE": [0.61, 1.15, 0.1, 2.2, 3.7], "bonds_at_the_saddle": "Mo–Cl 2.97 Å", "log10_prefactor": 12.3}, {"step": "Mo* → Mo(s)", "reaction_energy_eV": {"rev-vdW-DF2": -0.7, "r²SCAN+rVV10": -0.64, "optB88-vdW": -0.71, "RPBE": -0.48}}, {"step": "3/5 MoSi2(s) → 1/5 Mo3Si(s) + Si*", "reaction_energy_eV": {"rev-vdW-DF2": 0.61, "r²SCAN+rVV10": 0.72, "optB88-vdW": 0.56, "RPBE": 0.61}}, {"step": "3 Mo(s) + Si* → Mo3Si(s)", "times": "1/3", "reaction_energy_eV": {"rev-vdW-DF2": -1.25, "r²SCAN+rVV10": -1.47, "optB88-vdW": -1.17, "RPBE": -1.26}}, {"step": "Cl* + Si* → SiCl*", "times": "2/3", "rev-vdW-DF2": [0.59, 0.89, 3.0, 4.7, 5.8], "r²SCAN+rVV10": [0.56, 1.07, 1.0, 3.0, 4.4], "optB88-vdW": [0.61, 0.84, 3.6, 5.1, 6.2], "RPBE": [0.62, 0.97, 2.2, 4.0, 5.2], "bonds_at_the_saddle": "Si–Cl 2.22 Å", "log10_prefactor": 12.5}, {"step": "SiCl* + Cl* → SiCl2*", "times": "2/3", "rev-vdW-DF2": [0.26, 0.56, 6.3, 7.3, 8.1], "r²SCAN+rVV10": [0.31, 0.68, 5.0, 6.3, 7.1], "optB88-vdW": [0.18, 0.5, 6.9, 7.8, 8.5], "RPBE": [0.37, 0.69, 4.9, 6.2, 7.1], "bonds_at_the_saddle": "Cl–Si 2.32 Å", "log10_prefactor": 12.2}, {"step": "SiCl2* + Cl* → SiCl3*", "times": "2/3", "rev-vdW-DF2": [0.32, 0.55, 6.5, 7.5, 8.3], "r²SCAN+rVV10": [0.35, 0.65, 5.4, 6.6, 7.5], "optB88-vdW": [0.26, 0.6, 6.0, 7.1, 7.9], "RPBE": [0.12, 0.74, 4.6, 5.9, 6.9], "bonds_at_the_saddle": "Cl–Si 2.62 Å", "log10_prefactor": 12.4}]}, {"dose": "SiHCl3", "sum": "2/15 Mo3Si(s) + 4 SiHCl3(g) + 2 O* → 2/5 MoSi2(s) + 2 SiCl3OH(g) + 4/3 SiCl3* + 2 HCl(g)", "steps": [{"step": "SiHCl3(g) → SiHCl3*", "times": "4", "rev-vdW-DF2": [-0.4, 0.0, 4.8, 4.8, 4.7], "r²SCAN+rVV10": [-0.41, 0.0, 4.8, 4.8, 4.8], "optB88-vdW": [-0.5, 0.0, 4.8, 4.8, 4.8], "RPBE": [0.22, 0.22, -1.1, -0.4, 0.1]}, {"step": "SiHCl3* → SiCl3* + H*", "times": "4", "rev-vdW-DF2": [-1.22, 0.5, 7.3, 8.1, 8.7], "r²SCAN+rVV10": [-1.36, 0.59, 6.3, 7.3, 8.0], "optB88-vdW": [-1.21, 0.55, 6.8, 7.7, 8.3], "RPBE": [-1.19, 0.67, 5.4, 6.6, 7.4], "bonds_at_the_saddle": "Si–H 1.60 Å", "log10_prefactor": 12.5}, {"step": "SiCl3* → SiCl2* + Cl*", "times": "2/3", "rev-vdW-DF2": [-0.32, 0.23, 10.1, 10.5, 10.8], "r²SCAN+rVV10": [-0.35, 0.3, 9.3, 9.8, 10.2], "optB88-vdW": [-0.26, 0.34, 8.8, 9.5, 9.9], "RPBE": [-0.12, 0.61, 6.0, 7.1, 7.9], "bonds_at_the_saddle": "Cl–Si 2.62 Å", "log10_prefactor": 12.5}, {"step": "SiCl2* → SiCl* + Cl*", "times": "2/3", "rev-vdW-DF2": [-0.26, 0.29, 9.4, 10.0, 10.4], "r²SCAN+rVV10": [-0.31, 0.37, 8.6, 9.3, 9.8], "optB88-vdW": [-0.18, 0.32, 9.1, 9.7, 10.1], "RPBE": [-0.37, 0.32, 9.2, 9.8, 10.2], "bonds_at_the_saddle": "Cl–Si 2.32 Å", "log10_prefactor": 12.6}, {"step": "SiCl* → Cl* + Si*", "times": "2/3", "rev-vdW-DF2": [-0.59, 0.3, 9.5, 10.1, 10.4], "r²SCAN+rVV10": [-0.56, 0.52, 7.2, 8.1, 8.8], "optB88-vdW": [-0.61, 0.23, 10.3, 10.7, 11.0], "RPBE": [-0.62, 0.35, 9.0, 9.6, 10.1], "bonds_at_the_saddle": "Si–Cl 2.22 Å", "log10_prefactor": 12.7}, {"step": "5/4 Mo3Si(s) + Si* → 3/4 Mo5Si3(s)", "times": "0.1067", "reaction_energy_eV": {"rev-vdW-DF2": -0.75, "r²SCAN+rVV10": -0.87, "optB88-vdW": -0.73, "RPBE": -0.77}}, {"step": "1/7 Mo5Si3(s) + Si* → 5/7 MoSi2(s)", "times": "0.56", "reaction_energy_eV": {"rev-vdW-DF2": -0.59, "r²SCAN+rVV10": -0.69, "optB88-vdW": -0.53, "RPBE": -0.58}}, {"step": "Cl* + H* → HCl*", "times": "2", "rev-vdW-DF2": [1.75, 1.96, -7.1, -3.6, -1.1], "r²SCAN+rVV10": [1.94, 2.19, -9.5, -5.5, -2.7], "optB88-vdW": [1.8, 2.05, -8.0, -4.3, -1.7], "RPBE": [1.74, 2.02, -7.7, -4.0, -1.5], "bonds_at_the_saddle": "Cl–H 1.47 Å", "log10_prefactor": 13.7}, {"step": "HCl* → HCl(g)", "times": "2", "rev-vdW-DF2": [0.27, 0.27, 11.5, 11.9, 12.1], "r²SCAN+rVV10": [0.29, 0.29, 11.3, 11.7, 12.0], "optB88-vdW": [0.3, 0.3, 11.2, 11.6, 11.9], "RPBE": [-0.01, 0.0, 13.0, 13.1, 13.1], "log10_prefactor": 14.2}, {"step": "H* + O* → OH*", "times": "2", "rev-vdW-DF2": [0.08, 1.56, -2.8, 0.0, 2.0], "r²SCAN+rVV10": [0.05, 1.69, -4.2, -1.1, 1.0], "optB88-vdW": [0.15, 1.65, -3.8, -0.8, 1.3], "RPBE": [-0.15, 1.58, -3.0, -0.2, 1.8], "bonds_at_the_saddle": "O–H 1.29 Å", "log10_prefactor": 13.7}, {"step": "SiCl3* + OH* → SiCl3OH*", "times": "2", "rev-vdW-DF2": [1.02, 1.82, -7.4, -4.1, -1.7], "r²SCAN+rVV10": [1.08, 2.01, -9.5, -5.7, -3.1], "optB88-vdW": [1.03, 1.82, -7.4, -4.1, -1.7], "RPBE": [1.0, 2.07, -10.1, -6.3, -3.6], "bonds_at_the_saddle": "O–Si 1.74 Å", "log10_prefactor": 11.9}, {"step": "SiCl3OH* → SiCl3OH(g)", "times": "2", "rev-vdW-DF2": [0.55, 0.55, 11.6, 12.5, 13.0], "r²SCAN+rVV10": [0.59, 0.59, 11.2, 12.1, 12.7], "optB88-vdW": [0.64, 0.64, 10.7, 11.7, 12.4], "RPBE": [-0.11, 0.0, 13.0, 13.1, 13.1], "log10_prefactor": 17.3}]}, {"dose": "H2", "sum": "2/5 Mo3Si(s) + 2 SiCl3* + 3 H2(g) → 6/5 MoSi2(s) + 6 HCl(g)", "steps": [{"step": "SiCl3* → SiCl2* + Cl*", "times": "2", "values": "as above"}, {"step": "SiCl2* → SiCl* + Cl*", "times": "2", "values": "as above"}, {"step": "H2(g) → H2*", "times": "3", "rev-vdW-DF2": [-0.06, 0.0, 5.8, 5.7, 5.7], "r²SCAN+rVV10": [-0.06, 0.0, 5.8, 5.7, 5.7], "optB88-vdW": [-0.08, 0.0, 5.8, 5.7, 5.7], "RPBE": [0.02, 0.02, 5.8, 5.7, 5.7]}, {"step": "SiCl* → Cl* + Si*", "times": "2", "values": "as above"}, {"step": "1/5 Mo3Si(s) + Si* → 3/5 MoSi2(s)", "times": "2", "reaction_energy_eV": {"rev-vdW-DF2": -0.61, "r²SCAN+rVV10": -0.72, "optB88-vdW": -0.56, "RPBE": -0.61}}, {"step": "H2* → 2 H*", "times": "3", "rev-vdW-DF2": [-0.98, 0.7, 3.0, 4.2, 4.9], "r²SCAN+rVV10": [-1.19, 0.66, 3.4, 4.5, 5.2], "optB88-vdW": [-1.0, 0.76, 2.4, 3.6, 4.5], "RPBE": [-0.97, 0.78, 2.2, 3.4, 4.3], "bonds_at_the_saddle": "H–H 0.95 Å", "log10_prefactor": 10.3}, {"step": "Cl* + H* → HCl*", "times": "6", "values": "as above"}, {"step": "HCl* → HCl(g)", "times": "6", "values": "as above"}]}]}, "competing_reactions": {"fastest_steps_of_each_reactant_and_ligand": {"MoO2Cl2*": [{"step": "MoO2Cl2* → MoO2Cl* + Cl*", "values": "as above"}, {"step": "MoO2Cl2* → MoOCl2* + O*", "rev-vdW-DF2": [-0.43, 0.39, 8.9, 9.6, 10.1], "r²SCAN+rVV10": [-0.68, 0.17, 11.2, 11.5, 11.7], "optB88-vdW": [-0.37, 0.47, 8.1, 8.9, 9.5], "RPBE": [-0.33, 0.52, 7.5, 8.4, 9.1], "bonds_at_the_saddle": "Mo–O 2.59 Å", "log10_prefactor": 13.0}, {"step": "MoO2Cl2* + Si* → MoO2Cl* + SiCl*", "rev-vdW-DF2": [-0.47, 0.66, 5.9, 7.1, 8.0], "r²SCAN+rVV10": [-0.73, 0.57, 6.9, 7.9, 8.7], "optB88-vdW": [-0.38, 0.65, 6.0, 7.2, 8.1], "RPBE": [-0.73, 0.55, 7.2, 8.2, 8.9], "bonds_at_the_saddle": "Mo–Cl 2.43 Å, Cl–Si 2.97 Å", "log10_prefactor": 13.0}, {"step": "MoO2Cl2* → MoO2Cl2(g)", "rev-vdW-DF2": [2.96, 2.96, -12.6, -7.3, -3.5], "r²SCAN+rVV10": [3.25, 3.25, -15.6, -9.8, -5.7], "optB88-vdW": [3.02, 3.02, -13.2, -7.8, -4.0], "RPBE": [1.4, 1.4, 4.1, 6.5, 8.2], "log10_prefactor": 18.8}], "SiHCl3*": [{"step": "SiHCl3* → SiHCl3(g)", "rev-vdW-DF2": [0.4, 0.4, 12.3, 12.8, 13.1], "r²SCAN+rVV10": [0.41, 0.41, 12.2, 12.7, 13.1], "optB88-vdW": [0.5, 0.5, 11.2, 11.9, 12.4], "RPBE": [-0.22, 0.0, 13.0, 13.1, 13.1], "log10_prefactor": 16.3}, {"step": "SiHCl3* → SiCl3* + H*", "values": "as above"}, {"step": "SiHCl3* → SiHCl2* + Cl*", "rev-vdW-DF2": [-1.3, 0.56, 6.7, 7.7, 8.3], "r²SCAN+rVV10": [-1.4, 0.69, 5.3, 6.5, 7.4], "optB88-vdW": [-1.29, 0.65, 5.8, 6.9, 7.7], "RPBE": [-1.25, 0.81, 4.0, 5.5, 6.5], "bonds_at_the_saddle": "Cl–Si 2.26 Å", "log10_prefactor": 12.6}], "H2*": [{"step": "H2* → H2(g)", "rev-vdW-DF2": [0.06, 0.06, 11.5, 11.4, 11.4], "r²SCAN+rVV10": [0.06, 0.06, 11.5, 11.5, 11.4], "optB88-vdW": [0.08, 0.08, 11.3, 11.3, 11.2], "RPBE": [-0.02, 0.0, 12.3, 12.1, 12.0], "log10_prefactor": 12.0}, {"step": "H2* → 2 H*", "values": "as above"}, {"step": "H2* + O* → OH* + H*", "rev-vdW-DF2": [-0.91, 0.76, 1.8, 3.2, 4.1], "r²SCAN+rVV10": [-1.14, 0.68, 2.7, 3.9, 4.7], "optB88-vdW": [-0.84, 0.85, 0.9, 2.4, 3.4], "RPBE": [-1.12, 0.84, 1.1, 2.5, 3.5], "bonds_at_the_saddle": "H–H 0.95 Å, H–O 1.34 Å", "log10_prefactor": 9.9}]}, "the_precursor_alone": {"about": "One dose and purge of the precursor on the clean face at 400 °C, in rev-vdW-DF2's simulation.", "gases_given_off_less_taken_up_per_nm2": {"MoO2Cl2(g)": -8.1, "SiCl2(g)": 5.5, "MoOCl3(g)": 1.6, "MoCl4(g)": 0.04, "MoOCl2(g)": 0.011}, "left_on_each_nm2": {"O*": 14, "SiO*": 0.07}, "one_of_its_routes": "1/15 MoSi2(s) + MoO2Cl2(g) → 2/15 Mo3Si(s) + 2/3 MoOCl3(g) + 4/3 O*", "steps": [{"step": "MoO2Cl2(g) → MoO2Cl2*", "values": "as above"}, {"step": "MoO2Cl2* → MoO2Cl* + Cl*", "values": "as above"}, {"step": "MoO2Cl* → MoOCl* + O*", "values": "as above"}, {"step": "MoOCl* → MoO* + Cl*", "times": "1/3", "rev-vdW-DF2": [0.13, 0.74, 4.8, 6.1, 7.1], "r²SCAN+rVV10": [0.14, 0.86, 3.5, 5.1, 6.2], "optB88-vdW": [0.14, 0.75, 4.7, 6.1, 7.1], "RPBE": [0.02, 0.74, 4.8, 6.1, 7.1], "bonds_at_the_saddle": "Mo–Cl 3.03 Å", "log10_prefactor": 12.7}, {"step": "MoOCl* + Cl* → MoOCl2*", "times": "2/3", "values": "as above"}, {"step": "MoOCl2* + Cl* → MoOCl3*", "times": "2/3", "rev-vdW-DF2": [0.94, 0.98, 1.9, 3.7, 5.0], "r²SCAN+rVV10": [1.12, 1.14, 0.1, 2.2, 3.7], "optB88-vdW": [0.94, 0.95, 2.1, 3.9, 5.2], "RPBE": [1.19, 1.19, -0.3, 1.9, 3.5], "bonds_at_the_saddle": "Mo–Cl 3.07 Å", "log10_prefactor": 12.3}, {"step": "MoOCl3* → MoOCl3(g)", "times": "2/3", "rev-vdW-DF2": [3.14, 3.14, -13.4, -7.7, -3.8], "r²SCAN+rVV10": [3.37, 3.37, -15.8, -9.7, -5.5], "optB88-vdW": [3.08, 3.08, -12.7, -7.2, -3.3], "RPBE": [1.42, 1.42, 4.9, 7.4, 9.1], "log10_prefactor": 19.9}, {"step": "MoO* → Mo(s) + O*, as at a kink, with no saddle by assumption", "times": "1/3", "reaction_energy_eV": {"rev-vdW-DF2": -0.27, "r²SCAN+rVV10": -0.16, "optB88-vdW": -0.31, "RPBE": 0.09}}, {"step": "3/4 Mo5Si3(s) → 5/4 Mo3Si(s) + Si*", "times": "0.1067", "reaction_energy_eV": {"rev-vdW-DF2": 0.75, "r²SCAN+rVV10": 0.87, "optB88-vdW": 0.73, "RPBE": 0.77}}, {"step": "1/2 Mo(s) + Si* → 1/2 MoSi2(s)", "times": "2/3", "reaction_energy_eV": {"rev-vdW-DF2": -0.72, "r²SCAN+rVV10": -0.85, "optB88-vdW": -0.66, "RPBE": -0.72}}, {"step": "5/7 MoSi2(s) → 1/7 Mo5Si3(s) + Si*", "times": "0.56", "reaction_energy_eV": {"rev-vdW-DF2": 0.59, "r²SCAN+rVV10": 0.69, "optB88-vdW": 0.53, "RPBE": 0.58}}]}, "by_thermodynamics": {"about": "Each reactant's most favourable overall reaction by itself or with the film, whatever its rate, among the calculated solids and this network's gases, by rev-vdW-DF2's free energy at 300 °C.", "MoO2Cl2": {"reaction": "3/2 MoSi2(s) + MoO2Cl2(g) → 1/2 Mo5Si3(s) + SiO2(s) + 1/2 SiCl4(g)", "electronic energy, and free energy at 200, 300 and 400 °C with each gas at 1 bar, in eV": {"rev-vdW-DF2": [-4.23, -3.56, -3.43, -3.3], "r²SCAN+rVV10": [-4.87, -4.19, -4.06, -3.94], "optB88-vdW": [-4.54, -3.86, -3.73, -3.61], "RPBE": [-3.18, -2.5, -2.37, -2.25]}, "agreement": "The functionals agree on the sign at 300 °C, where they differ by up to 1.69 eV, or 50% of its mean size."}, "SiHCl3": {"reaction": "SiHCl3(g) → 1/4 Si(s) + 3/4 SiCl4(g) + 1/2 H2(g)", "electronic energy, and free energy at 200, 300 and 400 °C with each gas at 1 bar, in eV": {"rev-vdW-DF2": [-0.01, -0.08, -0.09, -0.1], "r²SCAN+rVV10": [0.0, -0.07, -0.08, -0.09], "optB88-vdW": [0.0, -0.06, -0.07, -0.09], "RPBE": [0.08, 0.01, 0.0, -0.01]}, "agreement": "The functionals disagree on the sign at 300 °C, where they differ by up to 0.09 eV."}, "H2": "none"}, "decomposition_in_the_gas": {"method": "Single points in Gaussian bases in our DFT code, on PBE0-D3(BJ) structures, for the single steps that a search with the learned potential OrbMol-v2 found likeliest. Saddles have transition-state theory's rates, and bonds that break without one a ceiling, from rejoining at every collision. The rates are for 10 Pa of the vapour in 100 Pa of N2, and are forward ones alone, so less is lost where the products rejoin. Surfaces, chains and routes of several steps aren't counted, and can be far faster. Against 5 measured rates of silanes' and aluminium alkyls' eliminations at high pressure, the rates were off by a mean factor of 18.1 in ωB97M-V, 19.8 in PBE0-D3(BJ) and 86.0 in r²SCAN-D4. As free-energy barriers, in ωB97M-V, 8 differences between them of over 0.2 eV (0.68 on average) were 29% off, and 100% had the right sign. So ωB97M-V missed our pass mark (tenfold, with differences under 50% off and 85% right in sign). No transition metal's rate was checked, nor the slowing at low pressure. These rates aren't in the simulation.", "MoO2Cl2": {"fastest_at_400_°C": "MoO2Cl2 → MoO2Cl + Cl", "log10 of a ceiling on the calculated channels' forward rate per second at 200, 300 and 400 °C": {"ωB97M-V": [-27.8, -20.4, -15.4], "PBE0-D3(BJ)": [-28.8, -21.3, -16.1], "r²SCAN-D4": [-30.6, -22.7, -17.2], "ωB97M(2)": [-29.0, -21.4, -16.2], "CCSD(T)": [-27.8, -20.5, -15.4]}}, "SiHCl3": {"fastest_at_400_°C": "SiHCl3 → SiCl2 + HCl", "log10 of the calculated channels' forward rate per second at 200, 300 and 400 °C": {"ωB97M-V": [-18.0, -12.5, -8.6], "PBE0-D3(BJ)": [-16.2, -11.0, -7.4], "r²SCAN-D4": [-15.6, -10.5, -7.0], "ωB97M(2)": [-18.8, -13.1, -9.2], "CCSD(T)": [-18.4, -12.8, -8.9]}}, "H2": {"fastest_at_400_°C": "H2 → 2 H", "log10 of a ceiling on the calculated channels' forward rate per second at 200, 300 and 400 °C": {"ωB97M-V": [-39.8, -31.6, -25.8], "PBE0-D3(BJ)": [-38.0, -30.1, -24.5], "r²SCAN-D4": [-39.4, -31.3, -25.6], "ωB97M(2)": [-39.8, -31.6, -25.8], "CCSD(T)": [-40.2, -31.9, -26.1]}}}}, "simulated_growth": {"about": "Simulated every 25 °C. Growth is the metal's atoms a nm² in the last cycle, and counts from 0.15. It's unlimited, as in chemical vapour deposition, if it's over 30 or if a dose of the precursor by itself still deposits over a quarter as much after 200 to 1,900 s of it, on the shared steps, which lack any traps or routes that this cycle's add. That deposit may then still be changing, by tenfold or more. What one reactant deposits otherwise is named at about that share, and etching is a net loss of the metal. Such rates assume an endless supply of gas. Self-limited growth needn't be saturated, since the cycle may clear the residues that stop a reactant by itself. A window is where growth is self-limited, the metal's share of the deposit is within 9 at.% of the film's, the precursor doesn't go on depositing with its residues, and no foreign solid is named. One is named only if it's favoured at the end of every dose (in unlimited growth, of the precursor's), among the elements and the incomplete set of compounds, nearly all binary, that were calculated. The face also has to hold over one atom a nm² of each of its foreign elements, even if only in whole ligands, so a solid may be favoured within a window too. Of several, the one that gains most for each of its atoms is named, though another may be more stable. Where the cycles swing, and no solid passes that test in all of them, one that passes it in over half of them is named. All four functionals put every checked deposition from a halide, a carbonyl or RuO4 too far uphill, by about half of its enthalpy's mean size, so a lack of growth, or etching, may be false even where they agree.", "doubt": "SiO leaves as fast as its vapour pressure in the model allows at 550 to 650 °C in rev-vdW-DF2; 575 to 650 °C in optB88-vdW. That rate is an upper bound, and the pressure can be several powers of ten off, so any etching, onset or end of growth there is unsure. Up to 400 °C the film is etched as MoOCl3 in only some functionals (375 to 400 °C in rev-vdW-DF2), so that may be their error. Up to 400 °C the film is etched as MoCl4 in only some functionals (400 °C in optB88-vdW), so that may be their error. Near or below the simulated amounts of O*, DFT's layers rebuild the face or react, so their saturation is unsure, and a real face may go on reacting.", "rev-vdW-DF2": {"outcomes": {"50 to 350 °C": "no growth of MoSi2, with solid SiO2 favoured", "375 to 425 °C": "etching, with solid SiO2 favoured", "450 °C": "etching; a dose converts or removes nearly all of the main solid within reach, so the amounts may depend on that assumed depth", "475 °C": "etching, with solid SiO2 favoured; a dose converts or removes nearly all of the main solid within reach, so the amounts may depend on that assumed depth", "500 to 650 °C": "etching; a dose converts or removes nearly all of the main solid within reach, so the amounts may depend on that assumed depth"}, "°C": [100, 150, 200, 250, 300, 350, 400], "Mo in a cycle": [0, 0, 0, 0, 0, -0.11, -0.54], "Si in a cycle": [0, 0, 0, -0.0073, 0, -0.22, -1.1], "Mo from the precursor alone": [0.011, 0, 0, 0, 0, 0, 0], "still_changing_in_the_last_cycle": "75 °C", "where_the_film_loses_almost_only_Si,_which_can't_last": "225 to 275 °C", "where_the_layer_swings_from_cycle_to_cycle_so_that_the_last_ones'_mean_is_given": "375 and 425 to 525 °C", "at_350_°C_where_the_cycles_give_no_growth": {"left_on_each_nm2": {"O*": 14, "SiCl3*": 2.1, "H*": 0.47}}}, "r²SCAN+rVV10": {"outcomes": {"50 to 475 °C": "no growth of MoSi2, with solid SiO2 favoured", "500 to 575 °C": "etching, with solid SiO2 favoured", "600 to 625 °C": "etching, with solid SiO2 favoured; a dose converts or removes nearly all of the main solid within reach, so the amounts may depend on that assumed depth", "650 °C": "etching; a dose converts or removes nearly all of the main solid within reach, so the amounts may depend on that assumed depth"}, "°C": [100, 150, 200, 250, 300, 350, 400], "Mo in a cycle": [0.014, 0, 0, 0, 0, 0, 0], "Si in a cycle": [0, 0, 0, 0, 0, -0.028, -0.034], "Mo from the precursor alone": [0.0056, 0.014, 0, 0, 0, 0, 0], "still_changing_in_the_last_cycle": "400 °C", "where_the_film_loses_almost_only_Si,_which_can't_last": "325 to 375 °C", "where_the_layer_swings_from_cycle_to_cycle_so_that_the_last_ones'_mean_is_given": "500 to 650 °C", "at_400_°C_where_the_cycles_give_no_growth": {"left_on_each_nm2": {"O*": 15, "SiCl3*": 2.9, "H*": 0.64, "SiO*": 0.16}}}, "optB88-vdW": {"outcomes": {"50 to 350 °C": "no growth of MoSi2, with solid SiO2 favoured", "375 to 425 °C": "etching, with solid SiO2 favoured", "450 to 475 °C": "etching, with solid SiO2 favoured; a dose converts or removes nearly all of the main solid within reach, so the amounts may depend on that assumed depth", "500 to 550 °C": "etching, with solid MoO2 favoured; a dose converts or removes nearly all of the main solid within reach, so the amounts may depend on that assumed depth", "575 to 650 °C": "etching; a dose converts or removes nearly all of the main solid within reach, so the amounts may depend on that assumed depth"}, "°C": [100, 150, 200, 250, 300, 350, 400], "Mo in a cycle": [0, 0, 0, 0, 0, -0.052, -0.61], "Si in a cycle": [0, 0, 0, -0.011, -0.012, -0.1, -1.2], "Mo from the precursor alone": [0.017, 0, 0, 0, 0, 0, 0], "still_changing_in_the_last_cycle": "75 and 275 °C", "where_the_film_loses_almost_only_Si,_which_can't_last": "250 and 300 to 325 °C", "where_the_layer_swings_from_cycle_to_cycle_so_that_the_last_ones'_mean_is_given": "450 to 575 °C", "at_350_°C_where_the_cycles_give_no_growth": {"left_on_each_nm2": {"O*": 14, "SiCl3*": 2.8, "H*": 0.8}}}, "RPBE": {"outcomes": {"50 to 500 °C": "no growth of MoSi2, with solid SiO2 favoured", "525 to 550 °C": "no growth of MoSi2", "575 to 650 °C": "etching"}, "°C": [100, 150, 200, 250, 300, 350, 400], "Mo in a cycle": [0, 0, 0, 0, 0, 0, 0], "Si in a cycle": [0, 0, 0, 0, 0, 0, -0.01], "Mo from the precursor alone": [0.013, 0, 0, 0, 0, 0, 0], "still_changing_in_the_last_cycle": "100 and 475 °C", "earlier_cycles_that_did_grow_where_the_last_doesn't,_if_ten_or_more": {"125 °C": 14}, "at_400_°C_where_the_cycles_give_no_growth": {"left_on_each_nm2": {"O*": 13, "H*": 0.22}}}, "rev-vdW-DF2, if every adsorbate crowds every other": {"50 to 650 °C": "no growth of MoSi2, with solid SiO2 favoured"}, "rev-vdW-DF2, if a metal atom can join or leave the film with one halogen, as at a kink": {"50 to 325 °C": "no growth of MoSi2, with solid SiO2 favoured", "350 to 425 °C": "etching, with solid SiO2 favoured", "450 to 650 °C": "etching; a dose converts or removes nearly all of the main solid within reach, so the amounts may depend on that assumed depth"}}, "one_simulated_cycle": {"about": "Cycle 100 of rev-vdW-DF2's simulation at 400 °C, on each nm². Only the largest amounts are given.", "doses": [{"dose": "MoO2Cl2", "gases_given_off_less_taken_up": {"MoO2Cl2(g)": -0.82, "SiCl2(g)": 0.58, "MoOCl3(g)": 0.11, "H2(g)": 0.026, "MoOCl2(g)": 0.0074, "SiHCl3(g)": 0.0052}, "left_after_its_purge": {"O*": 15}, "change_in_solids": {"MoSi2(s)": -0.53, "Mo3Si(s)": 0.41}}, {"dose": "SiHCl3", "gases_given_off_less_taken_up": {"SiCl2(g)": 5.2, "SiHCl3(g)": -5.2, "H2(g)": 2.4, "MoOCl3(g)": 0.83, "HCl(g)": 0.37, "MoO2Cl2(g)": 0.33, "MoCl4(g)": 0.042}, "left_after_its_purge": {"O*": 13, "SiCl3*": 0.49}, "change_in_solids": {"Mo3Si(s)": -0.36, "Mo5Si3(s)": -0.036, "Mo(s)": 0.026}}, {"dose": "H2", "gases_given_off_less_taken_up": {"HCl(g)": 0.46, "SiCl2(g)": 0.36, "H2(g)": -0.3, "SiHCl3(g)": 0.09, "MoOCl3(g)": 0.017, "MoO2Cl2(g)": 0.0065}, "left_after_its_purge": {"O*": 13, "H*": 0.097}, "change_in_solids": {"Mo3Si(s)": -0.05, "Mo5Si3(s)": 0.032, "Mo(s)": -0.025}}]}, "simulated_window_up_to_400_°C": {"rev-vdW-DF2": "none", "r²SCAN+rVV10": "none", "optB88-vdW": "none", "RPBE": "none", "agreement": "No functional has one.", "rev-vdW-DF2, if every adsorbate crowds every other": "none", "rev-vdW-DF2, if the steps whose tops weren't found have no barrier": "none", "rev-vdW-DF2, if a metal atom can join or leave the film with one halogen, as at a kink": "none"}}